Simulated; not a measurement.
{"material": "amorphous SiO₂/largely crystalline HfO₂ with an oxide layer of 50% Be and 50% La, at 3.6×10¹⁴ cations/cm²", "family": "thinner and thicker dipole layers between amorphous silica and largely crystalline hafnia", "design": {"dopant": "La", "codopant": "Be", "share": 50, "cations": 4}, "added_cations_1e14_per_cm2": {"Be": 1.81, "La": 1.81}, "method": "Learned potentials made this structure. NEP89 quenched the two films, and PET-MAD relaxed them, and then, with every mass set to 25 u, melted the middle of the stack at 5000 K, held it at 3200 K for 4.5 ps, cooled it to 1400 K in 9 ps and then to 100 K, and relaxed it. r²SCAN at 500 eV (PAW, Γ point, dipole correction) then relaxed it for up to 12 steps, towards 0.12 eV/Å. Atoms tagged 0 stayed where the potentials put them, and those tagged 2 moved as one body. The undoped stacks' and crystalline oxides' values were calculated beforehand in the DFT code, with the same PAW files. A threshold shift is the vacuum step of a blank, which is the same stack with a layer of HfO₂, less this stack's. The blank's layer has as many cations as this one. What HSE06 adds to the blank is taken from a blank with eight. No cell was tested for whether bonds still join the silica to the hafnia.", "check_against_measurements": "At this dose the method failed its check. With La, Al and Y, mean shifts from the blank were 0.165 V off, where predicting no shift gives 0.166, though the three came out in the measured order. From the stack with no layer, which wasn't the check's zero, they were 0.05 V off. The measured values were interpolated or scaled from other doses, and the other elements and quantities are unchecked at this one. No measured shift was compared for Be. Measured with La alone, in other stacks: −55 mV for each 10¹⁴/cm² (Suarez-Segovia et al., IEEE Electron Device Letters), and −0.35 V from a cap of unknown dose (Sato et al., VLSI Symposium 2008).", "limits": "There is no silicon channel, gate metal or fixed charge, and the layer was put at the interface by hand. The potentials have no explicit long-range electrostatics. PET-MAD's energies favour large dipoles more than r²SCAN's do, so it probably exaggerates differences between layers. The slab's free faces can set its gap. The melt's height is fixed by an assumed volume for each oxide, which the added thickness mostly repeats.", "note": "This is one small glass. Its step scatters from glass to glass by 0.6 to 1.2 V, depending on the layer, so only the mean of many is a prediction. A state's shares are as the DFT code divides it among the atoms, and another division would give other shares.", "zero_of_the_shifts": "The blank only adds HfO₂ to HfO₂, which should shift nothing, yet its vacuum step lies 0.21 ± 0.05 V from that of the stack with no layer, for an unknown cause. So the zero of these shifts is unsure by about that much, and those from the blank were mostly more negative than the measured ones.", "threshold_shift_of_all_cells_V": {"mean": -0.301, "standard_error": 0.077, "cells": 127, "mean_from_the_stack_with_no_layer": -0.089}, "r2SCAN": {"vacuum_step_hafnia_less_silica_eV": -1.446, "slab_gap_eV": 4.001, "highest_filled_state_shares": {"O": 0.92, "Si": 0.0, "Hf": 0.06, "Be": 0.02, "La": 0.0}, "lowest_empty_state_shares": {"O": 0.39, "Si": 0.0, "Hf": 0.61, "Be": 0.0, "La": 0.0}, "threshold_shift_V": 0.529, "largest_force_left_eV_per_angstrom": 0.096, "dopants": {"Be": {"effective_coordination_number": 3.4, "oxygen_bond_angstrom": 1.594, "share_of_its_oxygens_on_Si": 0.0, "share_of_its_oxygens_on_Hf": 1.0}, "La": {"effective_coordination_number": 4.5, "oxygen_bond_angstrom": 2.39, "share_of_its_oxygens_on_Si": 0.6, "share_of_its_oxygens_on_Hf": 0.6}}, "Si_O_Si_bridges": 42, "oxygens_on_one_Si": 12, "O_O_bonds": 0}, "structure_from_the_learned_potentials": {"cell_angstrom": [10.5, 10.5, 28.0], "elements": "O Si O O O O O O Si Si O O O Si O O O Si O O Si O O O Si Si O Si Si Si Si O O O O O O Si Si O Si O Si O O O O O Si Si O O O Si O O O Si O O Si O Si O O Si Si O O O O O Hf O O O Hf O O O O O O O O O Hf O Hf O O O O O O O Hf O O O O O Hf O Hf O O O Hf O Hf Hf Hf O O O Hf O Hf Hf O O O Hf Hf O Hf O Hf O O Hf O O O Hf O Hf Hf Hf O Hf O O Be Be O O O O O La La", "tags": "110000110001111101010001101100011000100010010101110001001001010101101000212111222211222212122122111221111212222212121111211221222122111112122111111111111", "positions_angstrom": [[6.887, 4.573, 12.042], [0.724, 1.203, 9.52], [7.84, 9.416, 5.941], [8.157, 5.403, 7.73], [1.144, 0.239, 6.187], [3.814, 4.537, 5.928], [3.181, 8.355, 10.563], [6.642, 0.84, 10.026], [5.002, 1.686, 6.463], [2.759, 5.348, 6.89], [5.724, 2.92, 5.717], [1.744, 10.048, 14.447], [4.105, 0.055, 9.544], [3.119, 0.312, 14.771], [0.16, 8.242, 17.673], [7.49, 7.58, 13.713], [7.448, 3.324, 9.238], [8.116, 4.131, 13.016], [1.737, 1.59, 8.309], [1.7, 6.73, 14.491], [8.158, 5.497, 6.102], [0.932, 2.723, 5.989], [3.029, 6.828, 6.309], [9.462, 4.765, 10.119], [8.921, 6.985, 14.02], [9.995, 9.21, 8.993], [9.55, 8.792, 10.478], [10.256, 3.765, 11.167], [6.322, 9.556, 6.507], [4.019, 7.942, 6.925], [8.679, 4.283, 8.78], [5.131, 5.551, 10.35], [9.072, 5.455, 13.366], [1.177, 5.092, 6.789], [6.14, 9.698, 8.124], [0.122, 8.522, 5.944], [9.982, 8.139, 13.503], [4.744, 5.787, 8.787], [5.435, 4.437, 6.172], [9.903, 0.354, 9.042], [5.437, 4.288, 11.384], [5.652, 0.36, 5.846], [0.051, 3.935, 6.567], [5.029, 2.896, 15.108], [9.838, 3.474, 7.962], [5.253, 2.99, 10.438], [8.956, 8.503, 7.98], [1.599, 0.243, 10.532], [3.003, 10.009, 10.63], [6.22, 2.285, 9.365], [4.578, 7.365, 8.361], [5.369, 8.294, 6.093], [9.338, 4.465, 5.613], [4.425, 8.518, 11.664], [8.583, 6.984, 5.702], [2.973, 9.179, 6.834], [0.356, 2.503, 10.374], [1.333, 9.26, 6.791], [5.412, 1.902, 8.008], [9.106, 3.168, 12.168], [9.041, 8.372, 6.358], [5.838, 8.946, 10.799], [1.845, 1.586, 6.69], [4.631, 7.432, 12.767], [5.596, 4.886, 7.734], [3.879, 3.132, 13.934], [5.669, 10.091, 9.6], [3.397, 1.702, 6.28], [4.476, 3.918, 12.638], [3.217, 5.222, 8.473], [0.969, 8.95, 8.348], [6.674, 5.241, 5.473], [6.412, 7.835, 22.101], [6.095, 9.641, 18.53], [10.368, 6.096, 22.474], [8.551, 2.581, 18.876], [0.628, 8.622, 15.225], [5.753, 0.807, 16.725], [2.31, 9.592, 22.521], [5.115, 9.584, 22.47], [2.629, 4.337, 20.697], [10.409, 4.348, 20.511], [5.205, 7.813, 16.948], [7.231, 0.466, 13.616], [2.311, 6.086, 22.515], [7.884, 0.838, 20.71], [6.41, 0.835, 22.097], [7.556, 9.589, 22.527], [2.075, 4.247, 18.568], [10.415, 0.839, 20.514], [3.183, 0.932, 16.35], [10.36, 2.6, 22.465], [2.634, 0.837, 20.706], [6.079, 2.824, 18.098], [5.165, 7.829, 20.512], [7.887, 7.842, 20.716], [4.441, 9.66, 17.146], [2.748, 4.158, 14.436], [8.139, 7.966, 17.287], [5.158, 4.334, 20.505], [2.304, 2.591, 22.516], [3.323, 1.606, 13.768], [7.328, 0.852, 18.34], [8.78, 10.049, 18.657], [4.354, 2.485, 17.129], [10.417, 7.853, 20.521], [3.81, 10.024, 12.088], [7.881, 4.343, 20.704], [3.749, 6.086, 20.988], [7.552, 2.588, 22.516], [8.999, 6.092, 21.0], [1.161, 4.341, 22.094], [0.97, 4.933, 14.007], [5.164, 0.831, 20.51], [9.681, 6.669, 15.457], [5.114, 6.08, 22.466], [6.601, 7.687, 18.46], [7.621, 3.365, 14.334], [1.987, 7.818, 18.442], [9.561, 6.479, 17.435], [5.11, 2.587, 22.463], [0.918, 5.886, 18.104], [0.865, 4.506, 12.067], [1.167, 7.842, 22.104], [1.161, 0.841, 22.099], [5.919, 5.697, 18.156], [3.75, 9.588, 20.993], [7.556, 6.085, 22.525], [8.994, 2.592, 20.991], [2.556, 8.252, 16.592], [10.366, 9.6, 22.485], [3.745, 2.588, 20.986], [3.386, 2.633, 18.877], [8.327, 6.126, 19.017], [0.803, 2.992, 17.851], [6.847, 1.65, 15.015], [3.361, 6.192, 18.882], [6.407, 4.336, 22.093], [9.701, 2.913, 16.757], [9.003, 9.592, 21.005], [2.635, 7.84, 20.709], [7.319, 4.284, 18.648], [9.749, 9.733, 15.951], [3.3, 9.378, 18.819], [9.323, 9.244, 17.378], [4.42, 5.532, 17.95], [8.624, 4.558, 17.09], [8.23, 1.498, 16.512], [4.271, 9.652, 14.99], [3.622, 4.462, 17.13], [0.027, 3.641, 15.164], [3.961, 7.143, 14.867], [8.181, 9.343, 12.253]]}, "structure_after_r2SCAN": {"cell_angstrom": [10.5, 10.5, 28.0], "elements": "O Si O O O O O O Si Si O O O Si O O O Si O O Si O O O Si Si O Si Si Si Si O O O O O O Si Si O Si O Si O O O O O Si Si O O O Si O O O Si O O Si O Si O O Si Si O O O O O Hf O O O Hf O O O O O O O O O Hf O Hf O O O O O O O Hf O O O O O Hf O Hf O O O Hf O Hf Hf Hf O O O Hf O Hf Hf O O O Hf Hf O Hf O Hf O O Hf O O O Hf O Hf Hf Hf O Hf O O Be Be O O O O O La La", "tags": "110000110001111101010001101100011000100010010101110001001001010101101000212111222211222212122122111221111212222212121111211221222122111112122111111111111", "positions_angstrom": [[6.84, 4.607, 12.036], [0.708, 1.226, 9.515], [7.84, 9.416, 5.941], [8.157, 5.403, 7.73], [1.144, 0.239, 6.187], [3.814, 4.537, 5.928], [3.134, 8.386, 10.529], [6.609, 0.849, 10.03], [5.002, 1.686, 6.463], [2.759, 5.348, 6.89], [5.724, 2.92, 5.717], [1.536, 10.349, 14.284], [4.066, 0.085, 9.512], [2.925, 0.576, 14.615], [-0.102, 8.589, 17.497], [7.402, 7.798, 13.468], [7.448, 3.324, 9.238], [8.107, 4.272, 12.989], [1.737, 1.59, 8.309], [1.537, 6.969, 14.394], [8.158, 5.497, 6.102], [0.932, 2.723, 5.989], [3.029, 6.828, 6.309], [9.436, 4.811, 10.102], [8.824, 7.214, 13.82], [9.995, 9.21, 8.993], [9.527, 8.816, 10.468], [10.243, 3.821, 11.137], [6.322, 9.556, 6.507], [4.019, 7.942, 6.925], [8.679, 4.283, 8.78], [5.168, 5.622, 10.326], [9.019, 5.658, 13.217], [1.177, 5.092, 6.789], [6.14, 9.698, 8.124], [0.122, 8.522, 5.944], [9.891, 8.368, 13.342], [4.744, 5.787, 8.787], [5.435, 4.437, 6.172], [9.903, 0.354, 9.042], [5.411, 4.358, 11.336], [5.652, 0.36, 5.846], [0.051, 3.935, 6.567], [4.876, 3.17, 14.945], [9.838, 3.474, 7.962], [5.247, 3.033, 10.422], [8.956, 8.503, 7.98], [1.58, 0.288, 10.543], [2.974, 10.037, 10.611], [6.208, 2.303, 9.363], [4.578, 7.365, 8.361], [5.369, 8.294, 6.093], [9.338, 4.465, 5.613], [4.386, 8.532, 11.62], [8.583, 6.984, 5.702], [2.973, 9.179, 6.834], [0.296, 2.52, 10.368], [1.333, 9.26, 6.791], [5.412, 1.902, 8.008], [9.11, 3.282, 12.19], [9.041, 8.372, 6.358], [5.79, 8.959, 10.754], [1.845, 1.586, 6.69], [4.563, 7.449, 12.729], [5.596, 4.886, 7.734], [3.72, 3.35, 13.777], [5.622, 10.114, 9.572], [3.397, 1.702, 6.28], [4.323, 4.109, 12.491], [3.217, 5.222, 8.473], [0.969, 8.95, 8.348], [6.674, 5.241, 5.473], [6.1, 8.201, 21.922], [5.835, 9.97, 18.397], [10.056, 6.462, 22.295], [8.278, 2.932, 18.716], [0.444, 8.916, 15.104], [5.513, 1.129, 16.603], [1.998, 9.958, 22.342], [4.803, 9.95, 22.291], [2.317, 4.703, 20.518], [10.097, 4.714, 20.332], [4.948, 8.137, 16.832], [7.034, 0.743, 13.488], [1.999, 6.452, 22.336], [7.573, 1.204, 20.531], [6.099, 1.201, 21.918], [7.245, 9.954, 22.348], [1.821, 4.608, 18.37], [10.104, 1.205, 20.335], [2.966, 1.258, 16.167], [10.049, 2.965, 22.286], [2.323, 1.203, 20.527], [5.831, 3.186, 17.913], [4.854, 8.195, 20.333], [7.575, 8.208, 20.537], [4.197, 9.988, 17.017], [2.602, 4.361, 14.323], [7.888, 8.295, 17.078], [4.846, 4.7, 20.326], [1.993, 2.957, 22.337], [3.193, 1.824, 13.572], [7.076, 1.185, 18.2], [8.504, 10.35, 18.485], [4.116, 2.839, 16.956], [10.105, 8.219, 20.342], [3.792, 10.045, 12.057], [7.569, 4.709, 20.525], [3.437, 6.452, 20.809], [7.24, 2.954, 22.337], [8.687, 6.458, 20.821], [0.849, 4.706, 21.915], [0.853, 5.172, 13.863], [4.852, 1.197, 20.33], [9.489, 6.952, 15.301], [4.802, 6.446, 22.287], [6.386, 8.035, 18.304], [7.622, 3.578, 14.356], [1.709, 8.173, 18.295], [9.316, 6.814, 17.264], [4.798, 2.953, 22.284], [0.664, 6.255, 17.964], [0.864, 4.612, 11.964], [0.855, 8.208, 21.925], [0.85, 1.207, 21.92], [5.675, 6.054, 18.026], [3.438, 9.954, 20.814], [7.245, 6.451, 22.346], [8.683, 2.958, 20.812], [2.294, 8.582, 16.448], [10.055, 9.966, 22.306], [3.433, 2.954, 20.807], [3.114, 2.994, 18.683], [8.071, 6.488, 18.839], [0.512, 3.382, 17.686], [6.65, 1.891, 14.9], [3.101, 6.553, 18.709], [6.095, 4.702, 21.914], [9.435, 3.236, 16.557], [8.691, 9.958, 20.826], [2.324, 8.206, 20.53], [7.078, 4.639, 18.456], [9.527, 10.029, 15.737], [3.012, 9.749, 18.657], [9.061, 9.569, 17.168], [4.18, 5.899, 17.805], [8.393, 4.898, 16.915], [8.017, 1.752, 16.405], [4.064, 9.921, 14.878], [3.411, 4.835, 16.948], [-0.122, 3.936, 15.023], [3.765, 7.359, 14.812], [8.098, 9.599, 12.126]]}, "run_times": ["melt and quench of 2 cells with the learned potential PET-MAD, 64 runs (153 atoms): 1,815 to 4,744 s each on 4 vCPUs (AMD EPYC, Intel Xeon).", "r²SCAN relaxation, 127 runs (153 atoms): 96 to 649 s each on 16 vCPUs (AMD EPYC, Intel Xeon).", "HSE06 single point, 4 runs (153 atoms): 370 to 755 s each on 16 vCPUs (AMD EPYC, Intel Xeon)."]}